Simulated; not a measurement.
{"material": "amorphous SiO₂/largely crystalline HfO₂ with an oxide layer of 75% Ti and 25% Li", "family": "dipole layers between amorphous silica and largely crystalline hafnia", "design": {"dopant": "Li", "codopant": "Ti", "share": 75}, "added_cations_1e14_per_cm2": {"Li": 1.81, "Ti": 5.44}, "method": "Learned potentials made this structure. NEP89 quenched the two films, and PET-MAD relaxed them, and then, with every mass set to 25 u, melted the middle of the stack at 5000 K, held it at 3200 K for 4.5 ps, cooled it to 1400 K in 9 ps and then to 100 K, and relaxed it. r²SCAN at 500 eV (PAW, Γ point, dipole correction) then relaxed it for up to 12 steps, towards 0.12 eV/Å. Atoms tagged 0 stayed where the potentials put them, and those tagged 2 moved as one body. The undoped stacks' and crystalline oxides' values were calculated beforehand in the DFT code, with the same PAW files. A threshold shift is the vacuum step of a blank, which is the same stack with a layer of HfO₂, less this stack's.", "check_against_measurements": "This method missed its check: for six elements, differences between mean shifts were 0.32 V off, where 0.25 was allowed and predicting no change gives 0.44. That supports a large change's direction, and not its size. The other quantities are unchecked. No measured shift was compared for Li. Measured with Ti alone, in other stacks: about +0.25 V for 1 nm of its oxide (Maeng et al., Applied Physics Letters 96, 082905, 2010).", "limits": "There is no silicon channel, gate metal or fixed charge, and the layer was put at the interface by hand. The potentials have no explicit long-range electrostatics. PET-MAD's energies favour large dipoles more than r²SCAN's do, so it probably exaggerates differences between layers. The slab's free faces can set its gap. The melt's height is fixed by an assumed volume for each oxide, which the added thickness mostly repeats.", "note": "This is one small glass. Its step scatters from glass to glass by 0.6 to 1.2 V, depending on the layer, so only the mean of many is a prediction. A state's shares are as the DFT code divides it among the atoms, and another division would give other shares.", "zero_of_the_shifts": "The blank only adds HfO₂ to HfO₂, which should shift nothing, yet its vacuum step lies 0.26 ± 0.05 V from that of the stack with no layer, for an unknown cause. So the zero of these shifts is unsure by about that much, and those from the blank were mostly more negative than the measured ones.", "threshold_shift_of_all_cells_V": {"mean": -0.454, "standard_error": 0.077, "cells": 128, "mean_from_the_stack_with_no_layer": -0.189}, "r2SCAN": {"vacuum_step_hafnia_less_silica_eV": -1.257, "slab_gap_eV": 3.153, "highest_filled_state_shares": {"O": 0.95, "Si": 0.0, "Hf": 0.05, "Ti": 0.0, "Li": 0.0}, "lowest_empty_state_shares": {"O": 0.2, "Si": 0.02, "Hf": 0.0, "Ti": 0.78, "Li": 0.0}, "threshold_shift_V": -0.204, "largest_force_left_eV_per_angstrom": 0.347, "dopants": {"Li": {"effective_coordination_number": 3.23, "oxygen_bond_angstrom": 1.972, "share_of_its_oxygens_on_Si": 0.17, "share_of_its_oxygens_on_Hf": 0.67}, "Ti": {"effective_coordination_number": 4.33, "oxygen_bond_angstrom": 1.869, "share_of_its_oxygens_on_Si": 0.41, "share_of_its_oxygens_on_Hf": 0.5}}, "Si_O_Si_bridges": 40, "oxygens_on_one_Si": 16, "O_O_bonds": 0}, "structure_from_the_learned_potentials": {"cell_angstrom": [10.5, 10.5, 29.0], "elements": "O Si O O O O O O O O O O O Si Si Si O O Si Si O O O O Si Si O Si Si O Si O Si O O O O Si O Si Si O O O Si O O O O O Si O O O O O O O Si O Si O Si O O Si Si Si Si O O O Hf O O Hf Hf O O O O O O O O O O O O Hf O O O Hf O Hf O O O O O O Hf O Hf O O Hf Hf Hf O O Hf O O O Hf Hf O O O O Hf O Hf Hf O Hf O Hf O Hf O O Hf Hf O O O Hf O O O Hf O O O Ti O O O Ti O Ti O Li Ti O O Li Ti O O O Ti", "tags": "011001110001000011001101111100011001001110000010100101100001111000110011111211222221112122211112112122211122112122221122112121221122211222111212111111111111111111111", "positions_angstrom": [[9.02, 7.674, 6.346], [9.337, 7.716, 12.087], [3.845, 6.343, 10.371], [6.569, 7.898, 8.956], [5.704, 0.952, 7.997], [7.151, 9.956, 10.601], [5.248, 5.705, 15.137], [2.771, 1.736, 9.874], [7.184, 9.766, 6.408], [5.627, 4.313, 5.78], [6.888, 3.154, 7.664], [0.604, 3.932, 12.602], [9.786, 10.264, 6.305], [10.114, 6.482, 6.684], [3.222, 9.884, 6.626], [6.782, 3.162, 6.036], [10.061, 6.225, 12.207], [2.067, 9.154, 13.364], [4.653, 4.762, 7.045], [9.652, 3.538, 6.32], [6.149, 6.283, 10.843], [1.461, 5.231, 10.463], [3.261, 10.345, 8.178], [3.835, 3.317, 11.679], [4.55, 5.29, 13.746], [2.295, 6.563, 10.151], [1.861, 10.012, 10.598], [1.77, 8.808, 14.974], [9.175, 4.836, 8.942], [6.327, 1.685, 5.546], [5.993, 0.391, 6.474], [5.93, 2.75, 10.047], [1.449, 9.04, 11.858], [0.166, 2.249, 6.179], [3.303, 5.57, 6.621], [3.156, 8.34, 15.717], [5.41, 5.811, 8.011], [2.508, 6.942, 7.038], [1.833, 7.596, 11.27], [3.202, 1.88, 11.424], [7.765, 8.765, 9.662], [2.224, 7.022, 8.63], [3.272, 8.268, 6.546], [9.987, 6.098, 8.276], [8.67, 9.215, 6.836], [1.891, 0.118, 6.005], [8.58, 7.777, 10.668], [4.352, 3.371, 7.882], [6.398, 9.431, 13.505], [10.084, 5.055, 5.874], [0.534, 0.724, 6.708], [9.627, 4.299, 10.398], [1.067, 7.062, 6.326], [4.889, 8.67, 11.344], [5.627, 4.253, 13.057], [8.748, 9.251, 8.458], [8.274, 3.358, 5.464], [9.363, 3.619, 7.904], [5.638, 2.512, 8.471], [1.985, 1.595, 12.426], [7.626, 8.841, 14.424], [3.048, 4.84, 14.158], [0.2, 4.926, 11.408], [4.597, 10.316, 5.906], [0.81, 0.624, 8.338], [6.348, 6.304, 9.211], [0.877, 2.435, 13.244], [4.847, 7.044, 11.42], [2.168, 0.381, 9.227], [7.698, 5.417, 9.206], [8.522, 10.173, 14.807], [10.345, 8.981, 12.076], [0.211, 6.844, 17.083], [7.328, 0.913, 19.984], [2.903, 0.822, 18.682], [1.98, 0.789, 23.103], [9.757, 0.026, 16.434], [0.289, 6.024, 19.019], [3.729, 7.188, 23.535], [3.729, 9.995, 23.475], [7.228, 9.997, 23.483], [7.23, 1.938, 23.533], [3.729, 4.745, 23.48], [0.245, 3.67, 19.933], [0.055, 4.909, 15.925], [3.733, 9.01, 19.862], [8.969, 4.792, 21.527], [1.952, 3.41, 17.84], [8.978, 7.513, 21.719], [8.978, 0.791, 23.105], [5.478, 10.04, 21.522], [5.68, 3.577, 18.196], [2.213, 5.905, 17.072], [3.833, 2.458, 18.176], [7.274, 8.828, 19.587], [1.979, 6.04, 23.107], [5.644, 6.078, 17.532], [7.236, 8.045, 15.763], [8.968, 10.04, 21.521], [9.233, 8.696, 17.572], [7.227, 4.748, 23.489], [5.478, 4.792, 21.526], [5.48, 0.79, 23.107], [1.809, 8.265, 18.011], [3.612, 7.495, 17.484], [3.696, 3.564, 19.863], [3.729, 1.936, 23.533], [0.23, 3.376, 22.007], [2.126, 4.188, 15.787], [1.95, 4.89, 19.31], [1.977, 4.787, 21.525], [7.169, 3.753, 16.035], [3.731, 8.625, 22.004], [1.98, 2.261, 21.716], [5.479, 7.513, 21.722], [1.976, 10.036, 21.52], [5.496, 9.948, 19.348], [8.994, 4.875, 19.331], [0.227, 9.995, 23.473], [0.23, 7.188, 23.533], [5.38, 8.589, 17.859], [1.319, 2.682, 14.763], [0.23, 8.625, 22.003], [0.157, 0.442, 18.415], [7.229, 3.381, 22.01], [8.964, 10.061, 19.367], [7.231, 7.189, 23.536], [3.73, 3.376, 22.007], [3.694, 6.104, 19.253], [1.811, 9.796, 19.311], [0.231, 1.936, 23.532], [8.978, 6.042, 23.11], [5.482, 2.263, 21.721], [7.334, 3.59, 19.936], [7.301, 7.53, 17.712], [5.48, 6.041, 23.111], [8.979, 2.264, 21.719], [0.228, 4.746, 23.478], [0.084, 8.931, 19.99], [5.544, 5.144, 19.466], [7.295, 6.161, 19.48], [1.979, 7.51, 21.718], [4.027, 3.411, 16.305], [7.229, 8.63, 22.007], [0.651, 7.621, 15.265], [4.471, 6.664, 12.911], [8.76, 3.681, 14.123], [5.88, 10.08, 11.915], [9.341, 1.932, 15.752], [5.487, 1.131, 18.238], [8.174, 0.666, 17.739], [5.646, 2.851, 11.884], [8.774, 6.042, 17.41], [7.196, 2.058, 18.624], [4.57, 0.993, 11.808], [9.988, 5.27, 13.986], [5.62, 4.506, 16.421], [8.903, 3.304, 17.985], [10.012, 1.571, 13.021], [0.434, 2.354, 18.566], [8.488, 1.93, 13.889], [1.03, 10.109, 15.648], [8.417, 7.813, 13.406], [6.958, 1.73, 12.781], [9.016, 3.726, 16.118]]}, "structure_after_r2SCAN": {"cell_angstrom": [10.5, 10.5, 29.0], "elements": "O Si O O O O O O O O O O O Si Si Si O O Si Si O O O O Si Si O Si Si O Si O Si O O O O Si O Si Si O O O Si O O O O O Si O O O O O O O Si O Si O Si O O Si Si Si Si O O O Hf O O Hf Hf O O O O O O O O O O O O Hf O O O Hf O Hf O O O O O O Hf O Hf O O Hf Hf Hf O O Hf O O O Hf Hf O O O O Hf O Hf Hf O Hf O Hf O Hf O O Hf Hf O O O Hf O O O Hf O O O Ti O O O Ti O Ti O Li Ti O O Li Ti O O O Ti", "tags": "011001110001000011001101111100011001001110000010100101100001111000110011111211222221112122211112112122211122112122221122112121221122211222111212111111111111111111111", "positions_angstrom": [[9.02, 7.674, 6.346], [9.354, 7.632, 12.002], [3.849, 6.284, 10.384], [6.569, 7.898, 8.956], [5.704, 0.952, 7.997], [7.18, 9.947, 10.594], [4.618, 5.866, 15.302], [2.784, 1.727, 9.871], [7.184, 9.766, 6.408], [5.627, 4.313, 5.78], [6.888, 3.154, 7.664], [0.708, 3.848, 12.473], [9.786, 10.264, 6.305], [10.114, 6.482, 6.684], [3.222, 9.884, 6.626], [6.782, 3.162, 6.036], [10.142, 6.182, 12.112], [2.1, 9.174, 13.241], [4.653, 4.762, 7.045], [9.652, 3.538, 6.32], [6.144, 6.275, 10.852], [1.471, 5.173, 10.356], [3.261, 10.345, 8.178], [3.789, 3.341, 11.663], [4.289, 5.389, 13.766], [2.305, 6.515, 10.124], [1.836, 9.98, 10.547], [1.799, 8.796, 14.825], [9.175, 4.836, 8.942], [6.327, 1.685, 5.546], [5.993, 0.391, 6.474], [5.895, 2.798, 10.051], [1.432, 9.0, 11.783], [0.166, 2.249, 6.179], [3.303, 5.57, 6.621], [3.21, 8.314, 15.484], [5.41, 5.811, 8.011], [2.508, 6.942, 7.038], [1.836, 7.551, 11.232], [3.225, 1.868, 11.416], [7.774, 8.752, 9.649], [2.224, 7.022, 8.63], [3.272, 8.268, 6.546], [9.987, 6.098, 8.276], [8.67, 9.215, 6.836], [1.891, 0.118, 6.005], [8.601, 7.722, 10.591], [4.352, 3.371, 7.882], [6.465, 9.421, 13.418], [10.084, 5.055, 5.874], [0.534, 0.724, 6.708], [9.613, 4.254, 10.381], [1.067, 7.062, 6.326], [4.878, 8.67, 11.275], [5.428, 4.305, 13.289], [8.748, 9.251, 8.458], [8.274, 3.358, 5.464], [9.363, 3.619, 7.904], [5.638, 2.512, 8.471], [2.039, 1.522, 12.428], [7.649, 8.682, 14.307], [2.774, 4.855, 13.934], [0.243, 4.858, 11.336], [4.597, 10.316, 5.906], [0.81, 0.624, 8.338], [6.348, 6.304, 9.211], [0.873, 2.369, 13.145], [4.834, 7.045, 11.404], [2.168, 0.381, 9.227], [7.698, 5.417, 9.206], [8.678, 9.869, 14.703], [10.335, 8.913, 12.04], [0.286, 6.868, 16.955], [7.331, 0.857, 19.75], [3.416, 0.563, 18.653], [2.021, 0.698, 22.844], [9.792, 0.019, 16.18], [0.368, 5.96, 18.858], [3.77, 7.097, 23.276], [3.77, 9.904, 23.217], [7.269, 9.906, 23.224], [7.272, 1.847, 23.275], [3.771, 4.654, 23.222], [0.266, 3.581, 19.669], [0.067, 4.898, 15.772], [3.767, 8.825, 19.678], [9.011, 4.701, 21.268], [2.029, 3.216, 17.642], [9.02, 7.422, 21.461], [9.02, 0.7, 22.847], [5.519, 9.949, 21.263], [5.708, 3.576, 17.846], [2.191, 5.761, 16.902], [3.958, 2.35, 17.903], [7.326, 8.813, 19.298], [2.021, 5.949, 22.849], [5.753, 6.052, 17.361], [7.18, 7.89, 15.611], [9.01, 9.95, 21.263], [9.312, 8.728, 17.333], [7.269, 4.656, 23.23], [5.52, 4.7, 21.268], [5.522, 0.699, 22.848], [1.947, 8.146, 17.768], [3.766, 7.285, 17.091], [3.801, 3.436, 19.594], [3.77, 1.845, 23.274], [0.272, 3.285, 21.749], [2.114, 4.082, 15.646], [2.006, 4.777, 19.069], [2.018, 4.696, 21.266], [7.226, 4.182, 15.693], [3.773, 8.534, 21.746], [2.022, 2.17, 21.457], [5.521, 7.422, 21.463], [2.018, 9.945, 21.261], [5.341, 9.972, 19.062], [9.053, 4.864, 19.108], [0.268, 9.904, 23.214], [0.272, 7.097, 23.274], [5.361, 8.565, 17.627], [1.197, 2.575, 14.704], [0.271, 8.534, 21.745], [0.379, 0.389, 18.235], [7.271, 3.29, 21.752], [9.048, 9.991, 19.139], [7.272, 7.098, 23.277], [3.772, 3.286, 21.748], [3.752, 5.96, 18.967], [1.904, 9.67, 19.063], [0.272, 1.845, 23.274], [9.019, 5.951, 22.852], [5.523, 2.172, 21.463], [7.342, 3.54, 19.662], [7.338, 7.514, 17.591], [5.522, 5.95, 22.852], [9.021, 2.174, 21.46], [0.27, 4.655, 23.22], [0.164, 8.826, 19.719], [5.604, 5.062, 19.244], [7.336, 6.11, 19.325], [2.021, 7.419, 21.459], [4.045, 3.3, 16.018], [7.27, 8.539, 21.749], [0.695, 7.59, 15.097], [4.438, 6.739, 12.912], [8.878, 3.866, 13.842], [5.869, 10.066, 11.856], [9.045, 1.947, 15.437], [5.684, 1.113, 17.822], [8.437, 0.724, 17.589], [5.597, 2.993, 11.895], [8.858, 6.101, 17.301], [7.281, 1.988, 18.403], [4.612, 1.039, 11.793], [10.168, 5.506, 13.935], [5.591, 4.529, 16.18], [8.926, 3.339, 17.693], [10.0, 1.555, 12.829], [0.398, 2.296, 18.322], [8.5, 2.167, 13.62], [1.122, 10.112, 15.519], [8.378, 7.624, 13.281], [6.894, 1.888, 12.697], [9.009, 3.814, 15.876]]}, "run_times": ["melt and quench of 2 cells with the learned potential PET-MAD, 64 runs (165 atoms): 2,270 to 5,485 s each on 4 vCPUs (AMD EPYC, Intel Xeon).", "r²SCAN relaxation, 128 runs (165 atoms): 124 to 843 s each on 16 vCPUs (AMD EPYC, Intel Xeon).", "HSE06 single point, 4 runs (165 atoms): 485 to 1,230 s each on 16 vCPUs (AMD EPYC, Intel Xeon)."]}